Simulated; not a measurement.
{"formula": "CuO", "space_group": "P4_2/mmc", "property": "the optical frequencies, with the atoms that move in each", "method": {"name": "lattice dynamics at Γ, starting from the crystal as relaxed in rVV10", "program": "VASP 6.6.1", "run_in": "rVV10", "as_run": ["VASP calculated the vibrations at Γ from displacements in rVV10, for the relaxed crystal."], "in_general": "The harmonic frequencies at the zone centre of the primitive cell are calculated in the ground state's own method and magnetic order, for a metal or an insulator. They leave out the longitudinal shift, anharmonicity and the rest of the zone, so they can't show that a crystal is stable. Against 15 or more crystals' measurements, r²SCAN's and HSE06's highest frequency was typically 2 or 3% off, more if soft. Our DFT code gives the force constants, or VASP the forces on displaced atoms, from which our own scripts take them. The scripts impose the crystal's symmetry and the acoustic sum rule, and find the modes."}, "notes": ["VASP calculated the vibrations at Γ from displacements in rVV10, for the relaxed crystal."], "values": {"lowest_optical_vibration_at_Γ_in_cm⁻¹": 171, "highest_vibration_at_Γ_without_the_longitudinal_shift_in_cm⁻¹": 518}, "structure": {"cell": {"a": 2.953, "c": 5.197}, "sites": [["Cu", "2c", 0, 0.5, 0], ["O", "2e", 0, 0, 0.25]], "relaxed_in": "rVV10", "starting_structure": "a measured one from the Crystallography Open Database"}, "notes_on_the_results": {"notes": ["Optical vibrations at Γ in cm⁻¹, each with the element that has the largest share of its kinetic energy: 171 (×2, 94% Cu), 282 (100% Cu), 287 (×2, 100% O), 453 (×2, 74% O), 482 (80% O), 518 (100% O).", "Each element's frequency in cm⁻¹, if one of its atoms moved in every primitive cell, all in step, with the other atoms held, as a root mean square over sites and directions: Cu 219 and O 393. That leaves out the forces between an atom and its own copies, the nearest 3.0 Å away, so an atom that moved alone could be far faster. The root mean square of all the frequencies at Γ, with the three acoustic ones as zero, is 318 cm⁻¹."]}, "run_times": {"this_calculation": ["VASP, rVV10 forces in one displaced cell for Γ phonons, 8 runs (4 atoms, 4,356 k-points): 91 s to 9.8 min each on 16 vCPUs, summing to 44 min."]}}